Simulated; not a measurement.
{"formula": "NaBiSn2Br8", "space_group": "P2/m", "property": "electric field gradients and quadrupole couplings", "method": {"name": "r²SCAN+rVV10", "program": "dft", "known_error": "In our tests on 74 crystals, 83 quadrupole couplings of various elements lay typically 10% from the measured ones, and within 25% four times in five, though small ones can be far off."}, "notes": ["The gradients are for atoms at rest. Vzz is the tensor's principal value of largest size. A coupling is the size of eQVzz/h, for the isotope's tabulated quadrupole moment Q (Stone, IAEA, INDC(NDS)-0833, 2021, and for Bi arXiv:2503.19488). A site's number counts its element's sites in the structure's order. The gradients are calculated with harder PAW data than usual, which can change the gradients at elements other than Bi by about a tenth.", "Spin–orbit coupling is left out, which can move the gradients at and beside Bi and Sn. In our tests it moved some heavy elements' by next to nothing, and Bi's in Bi₂Se₃ by over half.", "The remaining notes are on the crystal's structure and ground state.", "Without spin–orbit coupling, the gap in r²SCAN+rVV10 of a compound of Pb, Bi or Po can be far wider than the real one, as it is in PbTe and Bi₂Te₃.", "With spin–orbit coupling a gap in r²SCAN+rVV10 is usually too narrow, so it needn't be nearer the real one than the gap without."], "structure": {"cell": {"a": 6.684, "b": 8.534, "c": 7.075, "beta": 91.08}, "sites": [["Na", "1a", 0, 0, 0], ["Bi", "1b", 0, 0.5, 0], ["Sn", "2l", 0.5, 0.244, 0.5], ["Br", "2m", 0.2571, 0, 0.6503], ["Br", "2n", 0.2288, 0.5, 0.6629], ["Br", "4o", 0.2495, 0.2529, 0.1475]], "relaxed_in": "r²SCAN+rVV10", "starting_structure": "a calculated one from the Alexandria database"}, "values": {"sites": {"Na": {"Vzz_1e21_V_per_m2": 0.49, "asymmetry": 0.41, "isotope": "23Na", "quadrupole_coupling_size_MHz": 1.23, "highest_NQR_line_MHz": 0.63}, "Bi": {"Vzz_1e21_V_per_m2": 5.78, "asymmetry": 0.04, "Vzz_axis": "at 83° to its shortest bond (to Br)", "isotope": "209Bi", "quadrupole_coupling_size_MHz": 59.0, "highest_NQR_line_MHz": 9.83}, "Sn": {"Vzz_1e21_V_per_m2": -3.53, "asymmetry": 0.64}, "Br1": {"Vzz_1e21_V_per_m2": -19.4, "asymmetry": 0.0, "isotope": "79Br", "quadrupole_coupling_size_MHz": 145, "highest_NQR_line_MHz": 72.3}, "Br2": {"Vzz_1e21_V_per_m2": 24.4, "asymmetry": 0.71, "isotope": "79Br", "quadrupole_coupling_size_MHz": 182, "highest_NQR_line_MHz": 98.5}, "Br3": {"Vzz_1e21_V_per_m2": 24.5, "asymmetry": 0.63, "isotope": "79Br", "quadrupole_coupling_size_MHz": 183, "highest_NQR_line_MHz": 97.4}}}, "ground_state": {"method": "r²SCAN+rVV10", "program": "dft", "energy_above_hull_meV_per_atom": 37, "magnetic_order": "none"}, "notes_on_the_results": {"notes": ["By Löwdin's projections, Bi's p orbital along the axis of Vzz holds 0.65 electrons, and the two across it 0.68 each on average. These counts move charge from anions to cations, so they compare only between sites with like neighbours, and to about 0.03 electron. In our tests an imbalance of under 0.2 electron followed the gradient poorly."]}, "run_times": {"this_property": ["r²SCAN+rVV10 single point with electric field gradients (12 atoms, 96 k-points, 800 eV cutoff): 24 s on 16 vCPUs (Intel Xeon).", "r²SCAN+rVV10 single point (12 atoms, 96 k-points): 15 s on 16 vCPUs (Intel Xeon).", "Together these used 10 vCPU-minutes."]}}